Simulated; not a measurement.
{"formula": "BaCa3Pt", "space_group": "P-1", "property": "orbital make-up of the electronic states", "method": {"name": "r²SCAN+rVV10, with Löwdin's projections of the states", "program": "our DFT code", "known_error": "In our tests on 61 crystals, our DFT code and VASP agreed within 0.05 eV on a centre and 1 point on a share nine times in ten, but another choice of orbitals often changes a share by 10 to 60% of itself, and typically moves a centre by 0.1 eV, or by 0.3 for an early metal's d and 0.7 for a metal's p."}, "notes": ["Our DFT code projects the states on free atoms' orbitals, made orthogonal by Löwdin's method, and our own script averages over energy, so counts and shares are approximate.", "A shell's centre is the mean energy of the middle 80% of its filled states, over all its element's atoms, and its marks are the means around their 10% and 90% points. Its count includes its share of the bonds, so a formally empty shell has one too.", "Energies are from the Fermi level, and states are counted down to −12 eV, or −17 for Ba 5p. A shell may have gaps between its marks, so its centre is a mean and needn't be a level. Weight in a distant band can pull a mark far out, and the centre too.", "Densities of states are of both spins, and are converged to about 5%, except beside narrow peaks and in dips. Those at the Fermi level are averaged over about 0.1 eV, so beside a steep edge they take in its tail.", "The rest of the states lies in shells that aren't named, such as most elements' outer s, or in no orbital, as between the atoms. Most metals' empty p shells aren't projected on, so their neighbours' counts and shares take in part of that weight.", "The empty d shells of Ba and Ca are projected on for the shares, and not for the counts.", "The d shells of Ba and Ca are wide enough to take in part of the neighbours' states, so their weight at the Fermi level can be too high.", "These states are calculated without spin–orbit coupling, which would split Ba 5p and Pt 5d."], "caution": "The crystal's structure or ground state is in some doubt; see the notes after the results.", "structure": {"cell": {"a": 6.992, "b": 7.951, "c": 8.142, "alpha": 117.19, "beta": 90.54, "gamma": 90.09}, "sites": [["Ba", "2i", 0.1789, 0.8639, 0.6328], ["Ca", "2i", 0.1885, 0.3585, 0.1215], ["Ca", "2i", 0.3164, 0.8566, 0.1218], ["Ca", "2i", 0.3302, 0.3811, 0.6513], ["Pt", "1a", 0, 0, 0], ["Pt", "1e", 0.5, 0.5, 0]], "relaxed_in": "r²SCAN+rVV10", "starting_structure": "a calculated one from the Alexandria database"}, "values": {"filled_shells": {"Ba 5p": {"electrons_per_atom": 6.0, "centre_eV": -14.31, "lower_mark_eV": -14.4, "upper_mark_eV": -14.2}, "Pt 5d": {"electrons_per_atom": 9.5, "centre_eV": -3.27, "lower_mark_eV": -3.4, "upper_mark_eV": -3.1}}, "states_at_the_fermi_level_per_eV_per_atom": 0.69, "mean_states_per_eV_per_atom_in_ranges_from_the_fermi_level": {"−1.5 to 0 eV": 0.58, "−0.3 to 0 eV": 0.63, "0 to 0.3 eV": 0.78, "0 to 1.5 eV": 1.08}, "shares_at_the_fermi_level_percent": {"Ca 3d": 35, "Ba 5d": 31, "Pt 5d": 1, "the rest": 32}, "states_at_the_fermi_level_per_eV_per_atom_of_its_element": {"Ba 5d": 1.08, "Ca 3d": 0.41, "Pt 5d": 0.047}}, "ground_state": {"method": "r²SCAN+rVV10", "program": "our DFT code", "energy_above_hull_meV_per_atom": 52, "magnetic_order": "none"}, "notes_on_the_results": {"notes": ["Within 1.5 eV of the Fermi level the density of states, per eV and atom and averaged over about 0.1 eV, is highest (1.35) at +1.30 eV. Within 1.5 eV of the Fermi level it is lowest (0.47) at −1.25 eV.", "The remaining notes are on the crystal's structure and ground state.", "Another structure of this formula, one from Alexandria in space group I4mm, lies 13 meV per atom below the crystal."]}, "run_times": {"this_property": ["Our DFT code, r²SCAN+rVV10 single point with density of states, 2 runs (10 atoms, 5×5×5 k-mesh, 900-point k-mesh for the density of states): 2.3 to 3.3 min each on 16 vCPUs (Intel Xeon).", "Of these, the runs added for the analysis of the shells (methods run: r²SCAN+rVV10) used 37 vCPU-minutes.", "Of these, the runs added for the analysis of the Fermi level (methods run: r²SCAN+rVV10) used 53 vCPU-minutes.", "A calculation may also rest on runs that weren't added for it."]}}